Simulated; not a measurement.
{"formula": "Ni", "space_group": "Fm-3m", "property": "sound speeds, the Debye temperature, and rough estimates of the thermal conductivity", "method": {"name": "Christoffel's equation for sound, starting from the crystal as relaxed in revPBE+D3", "program": "dft", "run_in": "revPBE+D3", "by_quantity": ["Debye temperature, longitudinal speed of sound, transverse speed of sound: revPBE+D3, from the elastic constants"], "in_general": "The elastic constants, from strained cells in the ground state's own method, give the speeds and the Debye temperature. Cahill's model gives the conductivity of a glass, and Slack's formula a rough one for the crystal, with no scattering calculated and the anharmonicity guessed from Poisson's ratio. In our test on 51 measured crystals, with r²SCAN's elastic constants, Slack's was typically off by a factor of 2.6, either way. The ground state's own program gives the stresses. Our own scripts fit the elastic constants to them, and apply the published formulas."}, "structure": {"cell": {"a": 3.463}, "sites": [["Ni", "4a", 0, 0, 0]], "relaxed_in": "revPBE+D3", "starting_structure": "a measured one from the Crystallography Open Database"}, "values": {"longitudinal_sound_speed_of_a_polycrystal_in_km/s": 6.33, "shear_sound_speed_of_a_polycrystal_in_km/s": 3.48, "Debye_mean_of_the_sound_speeds_in_km/s": 3.83, "highest_sound_speed_in_any_direction_in_km/s": 6.82, "lowest_sound_speed_in_any_direction_in_km/s": 2.71, "acoustic_impedance_of_a_polycrystal_in_MRayl": 59.4, "Debye_temperature_from_the_elastic_constants_in_K": 523, "least_lattice_thermal_conductivity_at_300_K_by_Cahill's_model_in_W/(m_K)": 1.28, "lattice_thermal_conductivity_at_300_K_by_Slack's_formula_in_W/(m_K)": null}, "notes_on_the_results": {"notes": ["Sound, from the elastic constants by the DFT code's revPBE+D3: in a polycrystal 6.33 km/s lengthwise and 3.48 in shear, from a bulk modulus of 224 GPa, a shear modulus of 114 GPa and a density of 9.39 g/cm³. Its acoustic impedance is 59.4 MRayl.", "The three waves' speeds in km/s are 5.80, 4.12 and 4.12 along a. Over all directions they range from 2.71 to 6.82.", "Debye temperature: 523 K, from a mean speed of 3.83 km/s, which is over the single crystal's directions and weights the slowest waves most.", "Cahill's model gives 1.28 W/(m K) at 300 K for the conductivity that its lattice would have as a glass, which is roughly the least that it could have.", "In revPBE+D3 it is a metal, whose electrons carry and scatter heat, so Slack's estimate is left out."]}, "run_times": {"this_calculation": ["revPBE+D3 relaxation in a fixed cell for the elastic constants, 2 runs (1 atom, 33×33×33 k-mesh, spin-polarised, 1 step): 12 to 30 s each on 16 vCPUs (AMD EPYC).", "revPBE+D3 relaxation in a fixed cell for the elastic constants (1 atom, 33×33×33 k-mesh, spin-polarised, 1 step): 7 s on 4 vCPUs (AMD EPYC).", "Together these used 12 vCPU-minutes."]}}